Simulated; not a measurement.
{"formula": "Mg3Pd12Pt", "space_group": "P4/mmm", "property": "orbital make-up of the electronic states", "method": {"name": "r²SCAN, with Löwdin's projections of the states", "program": "our DFT code", "known_error": "In our tests on 61 crystals, our DFT code and VASP agreed within 0.05 eV on a centre and 1 point on a share nine times in ten, but another choice of orbitals often changes a share by 10 to 60% of itself, and typically moves a centre by 0.1 eV, or by 0.3 for an early metal's d and 0.7 for a metal's p."}, "notes": ["Our DFT code projects the states on free atoms' orbitals, made orthogonal by Löwdin's method, and our own script averages over energy, so counts and shares are approximate.", "A shell's centre is the mean energy of the middle 80% of its filled states, over all its element's atoms, and its marks are the means around their 10% and 90% points. Its count includes its share of the bonds, so a formally empty shell has one too.", "Energies are from the Fermi level, and states are counted down to −12 eV. A shell may have gaps between its marks, so its centre is a mean and needn't be a level. Weight in a distant band can pull a mark far out, and the centre too.", "Densities of states are of both spins, and are converged to about 5%, except beside narrow peaks and in dips. Those at the Fermi level are averaged over about 0.1 eV, so beside a steep edge they take in its tail.", "The rest of the states lies in shells that aren't named, such as most elements' outer s, or in no orbital, as between the atoms. Most metals' empty p shells aren't projected on, so their neighbours' counts and shares take in part of that weight.", "These states are calculated without spin–orbit coupling, which would split Pt 5d."], "structure": {"cell": {"a": 3.906, "c": 15.845}, "sites": [["Mg", "1a", 0, 0, 0], ["Mg", "2g", 0, 0, 0.2501], ["Pd", "1c", 0.5, 0.5, 0], ["Pd", "1d", 0.5, 0.5, 0.5], ["Pd", "2h", 0.5, 0.5, 0.2499], ["Pd", "4i", 0, 0.5, 0.1251], ["Pd", "4i", 0, 0.5, 0.3747], ["Pt", "1b", 0, 0, 0.5]], "relaxed_in": "r²SCAN", "starting_structure": "a calculated one from the Alexandria database"}, "values": {"filled_shells": {"Pd 4d": {"electrons_per_atom": 9.4, "centre_eV": -2.57, "lower_mark_eV": -4.4, "upper_mark_eV": -0.7}, "Pt 5d": {"electrons_per_atom": 9.0, "centre_eV": -2.72, "lower_mark_eV": -4.9, "upper_mark_eV": -0.4}}, "states_at_the_fermi_level_per_eV_per_atom": 1.18, "mean_states_per_eV_per_atom_in_ranges_from_the_fermi_level": {"−1.5 to 0 eV": 1.49, "−0.3 to 0 eV": 1.44, "0 to 0.3 eV": 0.75, "0 to 1.5 eV": 0.35}, "shares_at_the_fermi_level_percent": {"Pd 4d": 79, "Pt 5d": 10, "the rest": 11}, "states_at_the_fermi_level_per_eV_per_atom_of_its_element": {"Pd 4d": 1.24, "Pt 5d": 1.8}}, "ground_state": {"method": "r²SCAN", "program": "our DFT code", "energy_above_hull_meV_per_atom": 24, "magnetic_order": "none"}, "notes_on_the_results": {"notes": ["Within 1.5 eV of the Fermi level the density of states, per eV and atom and averaged over about 0.1 eV, is highest (2.45) at −1.45 eV. Within 1.5 eV of the Fermi level it is lowest (0.19) at the upper end of that range."]}, "run_times": {"this_property": ["Our DFT code, r²SCAN single point with density of states (16 atoms, 243 k-points, 1,445-point k-mesh for the density of states): 81 s on 16 vCPUs (Intel Xeon)."]}}